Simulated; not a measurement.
{"formula": "Ba2Ir3SbO12", "space_group": "C2", "property": "orbital make-up of the electronic states", "method": {"name": "r²SCAN, with Löwdin's projections of the states", "program": "our DFT code", "known_error": "In our tests on 61 crystals, our DFT code and VASP agreed within 0.05 eV on a centre and 1 point on a share nine times in ten, but another choice of orbitals often changes a share by 10 to 60% of itself, and typically moves a centre by 0.1 eV, or by 0.3 for an early metal's d and 0.7 for a metal's p."}, "notes": ["Our DFT code projects the states on free atoms' orbitals, made orthogonal by Löwdin's method, and our own script averages over energy, so counts and shares are approximate.", "A shell's centre is the mean energy of the middle 80% of its filled states, over all its element's atoms, and its marks are the means around their 10% and 90% points. Its count includes its share of the bonds, so a formally empty shell has one too.", "What a shell has below the lowest energy that is counted, as in the 2s bands of N, O and F, is left out, so its count can be short.", "Energies are from the valence-band top, and states are counted down to −12 eV, or −17 for Ba 5p and Sb 5s. A shell may have gaps between its marks, so its centre is a mean and needn't be a level. Weight in a distant band can pull a mark far out, and the centre too.", "The shares of the highest filled and the lowest empty state are means over any states that are degenerate with them. Those within 0.3 eV can differ, since a flatter band nearby can outweigh that state.", "The rest of the states lies in shells that aren't named, such as most elements' outer s, or in no orbital, as between the atoms. Most metals' empty p shells aren't projected on, so their neighbours' counts and shares take in part of that weight.", "The empty d shell of Ba is projected on for the shares, and not for the counts.", "The d shell of Ba is wide enough to take in part of the neighbours' states, so its weight in the filled states can be too high.", "These states are calculated without spin–orbit coupling, which would split Ba 5p, Ir 5d and Sb 5p, and could mix or swap the make-up of the band edges.", "The remaining notes are on the crystal's structure and ground state.", "A non-collinear magnetic order, of which none was calculated, may be lower.", "The ground state's band edges weren't searched for again with spin–orbit coupling, so its gap with that may be too wide. The ground state's two gaps alone don't show whether spin–orbit coupling has inverted the bands.", "With spin–orbit coupling a gap in r²SCAN is usually too narrow, unless the bands are inverted, so it needn't be nearer the real one than the gap without.", "The magnetic orders were compared without spin–orbit coupling, which is strong on Ir, and can change which is lowest.", "r²SCAN can choose the wrong magnetic order, or give one to a crystal that really has none."], "caution": "The crystal's structure or ground state is in some doubt; see the notes after the results.", "structure": {"cell": {"a": 12.219, "b": 7.078, "c": 7.194, "beta": 125.01}, "sites": [["Ba", "4c", 0.1151, 0, 0.3612], ["Ir", "2a", 0, 0.4411, 0], ["Ir", "4c", 0.2482, 0.6871, 0.9985], ["Sb", "2b", 0, 0.4426, 0.5], ["O", "4c", 0.0837, 0.4238, 0.3291], ["O", "4c", 0.1171, 0.6477, 0.0585], ["O", "4c", 0.1181, 0.229, 0.0616], ["O", "4c", 0.1224, 0.2279, 0.6736], ["O", "4c", 0.1312, 0.6448, 0.6685], ["O", "4c", 0.1746, 0.9381, 0.9226]], "relaxed_in": "r²SCAN", "starting_structure": "a calculated one from the Alexandria database"}, "values": {"filled_shells": {"Ba 5p": {"electrons_per_atom": 5.9, "centre_eV": -12.34, "lower_mark_eV": -12.4, "upper_mark_eV": -12.2}, "Ir 5d": {"electrons_per_atom": 6.3, "centre_eV": -4.15, "lower_mark_eV": -7.6, "upper_mark_eV": -0.3}, "Sb 5s": {"electrons_per_atom": 0.7, "centre_eV": -8.87, "lower_mark_eV": -9.7, "upper_mark_eV": -4.0}, "Sb 5p": {"electrons_per_atom": 1.0, "centre_eV": -5.68, "lower_mark_eV": -7.5, "upper_mark_eV": -2.7}, "O 2p": {"electrons_per_atom": 4.9, "centre_eV": -3.7, "lower_mark_eV": -7.1, "upper_mark_eV": -1.2}}, "shares_within_0.3_eV_of_the_valence_band_top_percent": {"Ir 5d": 52, "O 2p": 43, "Ba 5d": 2, "the rest": 3}, "shares_within_0.3_eV_of_the_conduction_band_bottom_percent": {"Ir 5d": 54, "O 2p": 40, "Ba 5d": 2, "Sb 5s": 1, "the rest": 3}, "shares_of_the_highest_filled_state_percent": {"Ir 5d": 54, "O 2p": 41, "Ba 5d": 2, "the rest": 2}, "shares_of_the_lowest_empty_state_percent": {"Ir 5d": 56, "O 2p": 37, "Ba 5d": 3, "Sb 5s": 1, "the rest": 3}}, "ground_state": {"method": "r²SCAN", "program": "our DFT code", "energy_above_hull_meV_per_atom": 72, "magnetic_order": "antiferromagnetic"}, "notes_on_the_results": {"notes": ["The highest energy at which Ba 5p holds most of the states is −12.22 eV, and the next band begins 2.25 eV above that.", "The remaining notes are on the crystal's structure and ground state.", "The crystal's relaxation began in space group R-3m with 18 atoms in the primitive cell, and didn't keep that symmetry.", "Without a U, the gap in r²SCAN of a compound with moments on an open d shell can be several times too narrow.", "By the formula's charges, its Ir has four 5d electrons, and in an octahedron spin–orbit coupling usually leaves such an ion with no moment (J = 0). So the real crystal may well have no moments on Ir, and no order of them. In our tests K₂OsBr₆ and Ba₂YIrO₆ kept their moments even with the coupling, though both are really non-magnetic (Warzanowski et al., doi:10.1103/PhysRevB.108.125120, 2023; and Hammerath et al., arXiv:1707.06027, 2017)."]}, "run_times": {"this_property": ["Our DFT code, r²SCAN single point with density of states, 2 runs (36 atoms, 75 k-points, 500-point k-mesh for the density of states, spin-polarised): 4.3 to 5.3 min each on 16 vCPUs (AMD EPYC).", "Of these, the runs added for the analysis of the shells (methods run: r²SCAN) used 85 vCPU-minutes.", "Of these, the runs added for the analysis of the band edges (methods run: r²SCAN) used 70 vCPU-minutes.", "A calculation may also rest on runs that weren't added for it."]}}